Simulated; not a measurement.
{"formula": "CuI", "space_group": "P3m1", "property": "one free layer's structure and bands, and the energy to peel it off the crystal", "method": {"name": "r²SCAN+rVV10, with HSE06 for the gap that is marked so", "program": "dft", "known_error": "In our tests its exfoliation energies lay within the wide scatter of measurements for three crystals and 35% under the one measurement for a fourth, the gaps of 11 monolayers were on average a fifth narrower than tunnelling spectra give on a substrate (which itself narrows them), and the ionisation energies of three dichalcogenides were within 0.15 eV of the usual values on a substrate, so that with the narrow gaps their affinities came out 0.4 to 0.6 eV too large, while wide-gap BN's ionisation energy was 1.5 eV too small. Those tests were all without HSE06."}, "notes": ["The layer's other figures leave out spin–orbit coupling.", "The shortest contact between the crystal's layers is I–I.", "The layer was relaxed with about 14 Å of vacuum between its images, keeping its symmetry, and wasn't tested for distortions or unstable vibrations. Its cell is converged to about 0.3% by its stress, with any steps made between relaxations in fixed cells.", "The space group and the ground state are the bulk crystal's, as are the sizes of the errors in the later notes, though their warnings about the method hold for the layer too.", "The remaining notes are on the crystal's structure and ground state.", "r²SCAN binds monovalent Cu in halides too weakly against divalent Cu and the metal, by 0.3 to 0.5 eV for each Cu atom in our tests against measurement. So it makes the real CuCl, CuBr and CuI unstable, and halides with less Cu too stable.", "r²SCAN+rVV10 puts Cu's and Ag's filled d levels too high, so such a compound's gap is typically 1 to 2 eV too narrow, and can close.", "With spin–orbit coupling a gap in r²SCAN+rVV10 is usually too narrow, so it needn't be nearer the real one than the gap without."], "caution": "Some of these results are doubtful; see the notes after them.", "structure": {"free_layer": {"layer_group_in_its_standard_setting": "p-3m1", "cell": {"a": 4.098, "b": 4.098, "gamma": 120.0}, "columns": ["element", "x", "y", "height_Å"], "atoms": [["Cu", 0.3333, 0.6667, -0.669], ["Cu", 0.6667, 0.3333, 0.669], ["I", 0.6667, 0.3333, -1.907], ["I", 0.3333, 0.6667, 1.907]], "relaxed_in": "r²SCAN+rVV10"}, "bulk_crystal": {"cell": {"a": 4.098, "c": 21.589}, "sites": [["Cu", "1a", 0, 0, 0], ["Cu", "1a", 0, 0, 0.3338], ["Cu", "1a", 0, 0, 0.6669], ["Cu", "1b", "1/3", "2/3", 0.2718], ["Cu", "1b", "1/3", "2/3", 0.9379], ["Cu", "1c", "2/3", "1/3", 0.6048], ["I", "1a", 0, 0, 0.2146], ["I", "1a", 0, 0, 0.5477], ["I", "1a", 0, 0, 0.8808], ["I", "1b", "1/3", "2/3", 0.0573], ["I", "1b", "1/3", "2/3", 0.3911], ["I", "1c", "2/3", "1/3", 0.7242]], "relaxed_in": "r²SCAN+rVV10", "starting_structure": "a calculated one from the Materials Project"}}, "values": {"exfoliation_energy_meV_per_Å2": 16.2, "exfoliation_energy_meV_per_atom": 59, "layer_band_gap_eV": 2.58, "layer_gap_is_direct": true, "layer_valence_top_at": "Γ", "layer_conduction_bottom_at": "Γ", "layer_band_gap_hse06_eV": 3.39, "layer_band_gap_with_spin_orbit_eV": 2.35, "layer_ionisation_energy_eV": 4.92, "layer_electron_affinity_eV": 2.34, "layer_magnetic_order": "none", "layer_thickness_between_outermost_nuclei_Å": 3.81, "layer_strain_when_freed_percent": 0.0, "layer_spacing_in_the_crystal_Å": 7.2, "shortest_contact_between_layers_Å": 4.13}, "ground_state": {"method": "r²SCAN+rVV10", "program": "dft", "energy_above_hull_meV_per_atom": 13, "magnetic_order": "none"}, "notes_on_the_results": {"notes": ["Where the edges lie is less sure than the gap, since other valleys may come close.", "In HSE06, by the DFT code, at the same positions and without spin–orbit coupling, the layer's gap is 3.39 eV, direct or nearly so. The crystal's gap in HSE06 is 2.95 eV.", "In the DFT code's r²SCAN+rVV10, the layer's gap is 2.35 eV with spin–orbit coupling and 2.58 eV without."]}, "run_times": {"this_property": ["r²SCAN+rVV10 single point, 8 runs: from 3 s (4 atoms, 36 k-points, cell with vacuum) to 43 s (12 atoms, 72 k-points) on 4 vCPUs, summing to 1.9 min.", "r²SCAN+rVV10 single point, 2 runs (12 atoms, 72 k-points): 9 to 14 s each on 16 vCPUs.", "r²SCAN+rVV10 relaxation in a fixed cell, 6 runs (4 atoms, 36 k-points, cell with vacuum): from 7 s (2 steps) to 14 s (4 steps) on 4 vCPUs (Intel Xeon), summing to 64 s.", "r²SCAN+rVV10 single point with band energies, 4 runs (4 atoms, 36 k-points, cell with vacuum): from 4 s (bands at 8 k-points) to 21 s (bands at 59 k-points) on 4 vCPUs, summing to 55 s.", "HSE06 single point with band energies (4 atoms, 36 k-points, bands at 1 k-point, cell with vacuum): 7 s on 16 vCPUs (AMD EPYC).", "HSE06 single point (12 atoms, 36 k-points): 13 s on 16 vCPUs (AMD EPYC).", "r²SCAN+rVV10+SOC single point with band energies (4 atoms, 36 k-points, bands at 9 k-points, cell with vacuum): 16 s on 4 vCPUs (Intel Xeon).", "r²SCAN+rVV10+SOC single point with band energies (4 atoms, 36 k-points, with a search for the band edges over many further k-points, cell with vacuum): 5 s on 16 vCPUs (AMD EPYC).", "Together these used 29 vCPU-minutes."]}}